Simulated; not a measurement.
{"formula": "CaAlF5", "space_group": "C2/c", "property": "point defect", "of": {"defect": "interstitial Al"}, "method": {"name": "r²SCAN supercell at one k-point, searched from several starting structures in PBEsol, corrected for its size, and set against HSE06's band edges", "program": "VASP 6.6.1, with our DFT code for the band edges and the permittivity, and pydefect 0.10.1 for the correction", "known_error": "This sort of defect wasn't checked systematically, but donors' levels deeper than 0.1 eV were 0.4 eV from measured ones on average, and anion vacancies' 0.6 eV; formation energies were 0.5 eV off for Schottky and Frenkel pairs, nearly all in halides, and a like calculation of neutral oxygen vacancies was 0.8 eV off."}, "notes": ["Charges from +3 to −3 were calculated, in a supercell of 70 atoms whose images lie 9.7 Å apart. There, at one mean-value k-point, away from Γ, VASP relaxed 16 defect structures with PBEsol, and then, with r²SCAN, the best at each charge that the defect held. A relaxation stops, often at its first step in the second functional, once it is predicted to gain under 4 meV more in the first or 8 meV in the second, and that gain is counted. One that runs out of steps may have up to 50 meV left. The size correction (after Kumagai and Oba) uses a static permittivity of 4.4 to 6.6 by axis.", "Each charge's spin was chosen at a k-point that splits degenerate levels, and in PBEsol unless another came close there, so a higher one may be the true one. Only its likeliest places were calculated, so a lower one may have been missed. Only the nearest neighbours are listed, so longer bonds may be left out.", "The remaining notes are on the crystal's structure and ground state.", "The gap of a halide in r²SCAN is typically 25 to 35% too narrow, by our tests."], "caution": "Some of these results are doubtful; see the notes after them.", "structure": {"cell": {"a": 8.722, "b": 6.311, "c": 7.324, "beta": 114.95}, "sites": [["Ca", "4e", 0, 0.4553, 0.25], ["Al", "4a", 0, 0, 0], ["F", "4e", 0, 0.0598, 0.25], ["F", "8f", 0.0123, 0.2836, 0.9725], ["F", "8f", 0.2219, 0.0188, 0.6139]], "relaxed_in": "r²SCAN", "starting_structure": "a measured one from the Crystallography Open Database"}, "values": {"stable_charges": null, "transition_levels": null, "formation_energy_with_fermi_level_at_valence_band_top_eV": null, "formation_energy_with_fermi_level_in_mid_gap_eV": null}, "ground_state": {"method": "r²SCAN", "program": "our DFT code", "energy_above_hull_meV_per_atom": 5, "magnetic_order": "none"}, "notes_on_the_results": {"notes": ["The band edges are HSE06's, by our DFT code, 9.6 eV apart. Aligned by the mean electrostatic potential, HSE06's valence-band top lies 1.11 eV below r²SCAN's, and its conduction-band bottom 0.31 eV above r²SCAN's, whose gap is 8.21 eV with the supercell's settings. Unless it is said below, a deep level stays put while those edges move, so its depth changes by that edge's shift.", "The defect's levels aren't settled, since at a charge of −1 the whole cell rearranged. Started from the same rearrangement, the perfect supercell gains nothing that matters in PBEsol, so the rearrangement is the defect's own, and reaches too far for this cell.", "The study goes on without counting those runs of the defect, so none of the numbers below is settled. That leaves no calculated state at a charge of −1, though one there may be stable. It may lie far lower, so any formation energy below may be far too high, and any charge beyond those that were calculated is a guess. As the Fermi level rises through the gap, the defect's charge goes from +3 to +1, then 0, then −2, then −3. (+3/+1) lies 6.11 eV above the valence-band top and 3.52 eV below the conduction-band bottom. It takes more than one electron at once, but there the charge +2 lies 0.07 eV higher, so near that a negative U isn't shown. (+1/0) lies 7.39 eV above the valence-band top and 2.24 eV below the conduction-band bottom. (0/−2) isn't settled: at a charge of −1, a state that holds its hole may be missing. Whatever that state's energy, the charges 0 and −2 cross 7.86 eV above the valence-band top and 1.77 eV below the conduction-band bottom. The charge of 0 may not be stable at all, since the state at a charge of −1 may lie lower. (−2/−3) lies 9.00 eV above the valence-band top and 0.63 eV below the conduction-band bottom.", "At a charge of +3, it has 6 F at 1.78 to 2.02 Å. At a charge of +1, it has 3 F at 1.88 to 1.96 Å. At a charge of 0, with one unpaired electron and 37% of the atoms' spin on one Al, it has 2 F at 1.74 to 1.97 Å, and 2 F atoms have moved 1.0 to 1.2 Å off their sites. At a charge of −2, with one unpaired electron and 57% of the atoms' spin on one Al and one Ca, it has 1 F at 1.79 Å, and 2 F atoms have moved 2.1 to 2.2 Å off their sites. At a charge of −3, it has 1 F at 1.85 Å, and 2 F atoms have moved 2.1 to 2.3 Å off their sites.", "Formation energy, not settled: 0.38 eV with the Fermi level in mid-gap (−14.07 eV at the valence-band top and 1.39 eV at the conduction-band bottom), under the conditions of growth that favour the defect most, with a chemical potential, counted from the element at 0 K, of 0.00 eV for Al, in equilibrium with elemental Al. Under the conditions that favour it least, it costs 12.21 eV more. Where the energy is below zero, the defect would form until it had moved the Fermi level. These energies put the crystal 5 meV per atom above its competing phases of other formulas, which is within the functional's error, so it is taken as level with them, which narrows the chemical potentials' range or fixes them.", "At a charge of +1 the defect can capture a hole from the valence-band top, which frees 6.04 eV. Its luminescence isn't settled, since its levels aren't, so these numbers are only for information. The atoms then move, by 10.3 amu^½ Å in mass-weighted distance, and give 2.43 eV to phonons, so the emission peaks at 3.61 eV. Of that relaxation, 0.69 eV is the correction for the cell's size, mostly for the ions' polarisation beyond it. The motion and its forces are only those within the cell. By the forces that set off that motion, the phonons' mean energy is 47 meV, and so the Huang–Rhys factor is 52. That makes the band 0.79 eV wide at half its height in the cold, and 0.94 eV at 300 K. The two states' parabolas cross 1.3 eV up, which is the classical barrier to capture without light. Any error in HSE06's gap passes into these energies. This capture is at the level (+2/+1), 6.04 eV above the valence-band top and 3.59 eV below the conduction-band bottom. That isn't among the levels above, since the state at a charge of +2 misses being stable by 0.07 eV where it comes nearest. In that state, with one unpaired electron and 49% of the atoms' spin on one Al, it has 4 F at 1.80 to 1.89 Å.", "At a charge of −1 and −3 at least one starting structure didn't settle, or rearranged the whole cell, and is left out.", "These further numbers aren't settled. A state at a charge of −1 isn't counted, since the whole cell rearranged. If it is counted, then by r²SCAN's own states, at +3, +2, +1, 0, −1, −2 and −3, (0/−1) lies 1.87 eV below the conduction-band bottom, and (−1/−2) lies 1.67 eV below the conduction-band bottom."]}, "run_times": {"this_property": ["Our DFT code, r²SCAN single point (14 atoms, 60 k-points): 7 s on 4 vCPUs (AMD EPYC).", "Our DFT code, HSE06 single point with band energies (14 atoms, 32 k-points, bands at 2 k-points): 44 s on 16 vCPUs (AMD EPYC).", "Our DFT code, r²SCAN single point with band energies (14 atoms, 100 k-points, bands at 4 k-points): 11 s on 4 vCPUs (AMD EPYC).", "Our DFT code, r²SCAN DFPT Γ-point phonons, permittivity and Born charges with their ground state (14 atoms, 60 k-points, further k-points of its own for the field's response): 19 s on 16 vCPUs (AMD EPYC).", "pydefect, finite-size charge corrections, 23 runs: 2 to 3 s each on 4 vCPUs (AMD EPYC), summing to 55 s.", "Its runs, timed or not, include those on the perfect crystal, and any on an element, but not those behind its hull of competing phases."]}}